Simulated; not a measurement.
{"formula": "V3CrMn", "space_group": "Cmcm", "property": "magnetic moments under pressure", "method": {"name": "r²SCAN, from cells of slightly less and more volume with the shape and atoms relaxed, at 0 K", "program": "dft", "known_error": "In our tests of r²SCAN on three strongly magnetic metals, the net moment's fall with pressure was within 12% of the measured one in two of them, but three times too small in YFe₂, and in 29 crystals whose d ln m/d ln V was 1 or more, another meta-GGA found no magnetic order in half, and typically differed by a factor of two in the rest."}, "notes": ["r²SCAN can give V, Cr or Mn moments that are too large, or that the real metal lacks, and may then make it far too soft. In one test, on ten metals in which a third or more of the atoms were of those elements and had at least 1 μB, three bulk moduli were 24 to 43% below the measured ones, and the rest within 18%.", "The remaining notes are on the crystal's structure and ground state.", "r²SCAN puts the magnetic metals Cr, Fe and Co too low in energy beside many of their compounds, so one that has been made can seem unstable, most of all where that element is among its competing phases.", "r²SCAN can give a metal moments that are too large, or that the real one lacks, and can choose the wrong order."], "structure": {"cell": {"a": 4.12, "b": 14.728, "c": 4.125}, "sites": [["V", "4c", 0, 0.0529, 0.25], ["V", "4c", 0, 0.2503, 0.25], ["V", "4c", 0, 0.4475, 0.25], ["Cr", "4c", 0, 0.6502, 0.25], ["Mn", "4c", 0, 0.849, 0.25]], "relaxed_in": "r²SCAN", "starting_structure": "a calculated one from the Alexandria database"}, "values": {"log_moment_slope_with_log_volume": 5.86, "hydrostatic_bulk_modulus_GPa": 135}, "ground_state": {"method": "r²SCAN", "program": "dft", "energy_above_hull_meV_per_atom": 12, "magnetic_order": "ferrimagnetic"}, "notes_on_the_results": {"notes": ["With 2% less and more volume (steps of 0.02 in ln V), and the shape and atoms relaxed, in the same magnetic order, the pressure changes by +2.85 and −2.55 GPa, which is a bulk modulus of 135 GPa. Each 1% of volume changes a by 0.33%, b by 0.36% and c by 0.31%.", "The integral of the spin density's size, which is 1.22 μB per atom, changes by −12.21% when squeezed and by +11.22% when stretched, so d ln m/d ln V is 5.86. The net moment changes by +0.007 and −0.009 μB per formula unit."]}, "run_times": {"this_property": ["r²SCAN relaxation in a fixed cell, 6 runs (10 atoms, 672 k-points, spin-polarised): from 25 s (3 steps) to 49 s (4 steps) on 16 vCPUs (AMD EPYC), summing to 3.7 min."]}}